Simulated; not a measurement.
{"formula": "Pt8ZnB2", "space_group": "C2/m", "property": "relaxed structure and formation energy", "method": {"name": "r²SCAN", "program": "our DFT code", "known_error": "On alloys and other crystals with few anions or none in our tests, it missed measured formation enthalpies by 0.05 eV per atom and volumes by 1.5% on average. Its competing phases and elements may have used any of our builds. Put on one zero, their energies agreed within 0.13 meV per atom in nine of ten, but about one magnetic run in fifty ended in another state."}, "notes": ["The values with spin–orbit coupling rest on a further run, with no atom moved. All the others leave it out. In our tests on six compounds, our DFT code and VASP differed by 0.01 eV per atom on average in the coupling's effect on the formation energy.", "The hull is built from a list of measured and predicted phases of these elements, in the same method. Most of those were relaxed by a learned potential and then loosely by DFT, which in a few left the potential's cell as it was.", "In our tests the cohesive energies of 22 transition metals missed by 0.4 eV per atom on average, and a compound carries its elements' errors in proportion.", "The states at the Fermi level are averaged over about 0.1 eV.", "A label such as Pt1 counts that element's sites, in the structure's order.", "The formation energy is relative to fcc Pt, hcp Zn and α-rhombohedral B.", "Our list of phases has no other structure of this formula, so none was compared."], "structure": {"cell": {"a": 13.723, "b": 4.173, "c": 5.815, "beta": 113.38}, "sites": [["Pt", "4i", 0.1037, 0, 0.6917], ["Pt", "4i", 0.1992, 0, 0.3515], ["Pt", "4i", 0.3248, 0, 0.9586], ["Pt", "4i", 0.4583, 0, 0.695], ["Zn", "2a", 0, 0, 0], ["B", "4i", 0.3445, 0, 0.328]], "relaxed_in": "r²SCAN", "before_relaxation": {"source": "a calculated one from the Alexandria database", "space_group": "C2/m", "cell": {"a": 12.95, "b": 4.305, "c": 5.983, "beta": 109.31}, "sites": [["Pt", "4i", 0.1031, 0, 0.6896], ["Pt", "4i", 0.2064, 0, 0.344], ["Pt", "4i", 0.3221, 0, 0.968], ["Pt", "4i", 0.4567, 0, 0.6963], ["Zn", "2a", 0, 0, 0], ["B", "4i", 0.3652, 0, 0.3346]]}}, "values": {"formation_energy_eV_per_atom": -0.205, "energy_above_hull_meV_per_atom": 97, "cohesive_energy_eV_per_atom": 5.6, "band_gap_eV": 0.0, "states_at_fermi_level_per_eV_per_atom": 0.42, "unenhanced_sommerfeld_coefficient_mJ_per_K2_per_mol_of_atoms": 1.0, "density_g_per_cm3": 17.9, "volume_Å3_per_atom": 13.89, "magnetic_order": "none", "formation_energy_with_spin_orbit_eV_per_atom": -0.171, "band_gap_with_spin_orbit_eV": 0.0, "states_at_fermi_level_with_spin_orbit_per_eV_per_atom": 0.43, "dimensions_of_bonding": 3, "is_polar": false, "nearest_neighbours_Å": {"Pt–B": 2.05, "Pt–Zn": 2.65}, "neighbours": {"Pt1": "2 B at 2.22 Å (140° apart), 1 Zn at 2.70 Å and 9 Pt at 2.77 to 2.94 Å", "Pt2": "1 B at 2.05 Å, 1 Zn at 2.69 Å and 7 Pt at 2.69 to 2.94 Å", "Pt3": "1 B at 2.06 Å, 9 Pt at 2.69 to 3.10 Å and 2 Zn at 3.12 Å", "Pt4": "1 B at 2.09 Å, 2 Zn at 2.65 Å and 9 Pt at 2.82 to 2.94 Å [1 more B at 2.76 Å]", "Zn": "12 Pt (8 at 2.65 to 2.70 and 4 at 3.12 Å) [distorted cuboctahedron]", "B": "5 Pt at 2.05 to 2.22 Å [BPt₅ square pyramid]"}, "lowest_mixture_of_other_formulas": [{"formula": "Pt3B", "space_group": "P222_1", "share_of_atoms": 0.562, "formation_energy_eV_per_atom": -0.238, "structure_is_by_analogy": true}, {"formula": "Pt6Zn2B", "space_group": "Fm-3m", "share_of_atoms": 0.372, "formation_energy_eV_per_atom": -0.415, "structure_is_from": "Alexandria"}, {"formula": "Pt7Zn", "space_group": "Fm-3m", "share_of_atoms": 0.066, "formation_energy_eV_per_atom": -0.21, "structure_is_by_analogy": true}], "energy_above_that_mixture_meV_per_atom": 97}, "notes_on_the_results": {"notes": ["DFT reaches this structure both by itself and after a learned potential has taken the relaxation's first steps. No distortion of lower symmetry was looked for, except any that an order of spins or orbitals brings, so the crystal may be unstable against one.", "No lower state came from starting with parallel spins."]}, "run_times": {"relaxation_and_ground_state": ["The learned potential PET-MAD, first guess at the structure, which DFT may not use (11 atoms): 14 s on 4 vCPUs (AMD EPYC).", "Our DFT code, r²SCAN single point, 3 runs (11 atoms): from 11 s (243 k-points, light settings) to 14 s (64 k-points, spin-polarised) on 4 vCPUs (AMD EPYC), summing to 37 s.", "Our DFT code, r²SCAN single point, 3 runs (11 atoms): from 6 s (243 k-points, spin-polarised, light settings) to 9 s (576 k-points) on 16 vCPUs (AMD EPYC), summing to 24 s.", "Our DFT code, r²SCAN relaxation, 3 runs (11 atoms): from 7 s (120 k-points, 2 steps) to 20 s (243 k-points, 10 steps) on 16 vCPUs (AMD EPYC), summing to 39 s.", "Our DFT code, r²SCAN single point with band energies (11 atoms, 320 k-points, bands at 433 k-points): 15 s on 16 vCPUs (AMD EPYC).", "Our DFT code, r²SCAN single point with density of states (11 atoms, 135 k-points, 1,080-point k-mesh for the density of states): 10 s on 16 vCPUs (AMD EPYC).", "Our DFT code, r²SCAN+SOC single point with density of states (11 atoms, 135 k-points, 1,080-point k-mesh for the density of states): 36 s on 16 vCPUs (AMD EPYC).", "Together these used 36 vCPU-minutes."]}}